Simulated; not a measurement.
{"formula": "C16H28Cl2N4NiO8", "space_group": "P-1", "property": "orbital make-up of the electronic states", "method": {"name": "r²SCAN+rVV10, with Löwdin's projections of the states", "program": "our DFT code", "known_error": "In our tests on 61 crystals, our DFT code and VASP agreed within 0.05 eV on a centre and 1 point on a share nine times in ten, but another choice of orbitals often changes a share by 10 to 60% of itself, and typically moves a centre by 0.1 eV, or by 0.3 for an early metal's d and 0.7 for a metal's p."}, "notes": ["Our DFT code projects the states on free atoms' orbitals, made orthogonal by Löwdin's method, and our own script averages over energy, so counts and shares are approximate.", "A shell's centre is the mean energy of the middle 80% of its filled states, over all its element's atoms, and its marks are the means around their 10% and 90% points. Its count includes its share of the bonds, so a formally empty shell has one too.", "What a shell has below the lowest energy that is counted, as in the 2s bands of N, O and F, is left out, so its count can be short.", "Energies are from the valence-band top, and states are counted down to −12 eV. A shell may have gaps between its marks, so its centre is a mean and needn't be a level. Weight in a distant band can pull a mark far out, and the centre too.", "The shares of the highest filled and the lowest empty state are means over any states that are degenerate with them. Those within 0.3 eV can differ, since a flatter band nearby can outweigh that state.", "The rest of the states lies in shells that aren't named, such as most elements' outer s, or in no orbital, as between the atoms. Most metals' empty p shells aren't projected on, so their neighbours' counts and shares take in part of that weight.", "The remaining notes are on the crystal's structure and ground state.", "In a crystal of molecules, the gap in r²SCAN+rVV10 was typically 35 to 45% narrower than by G₀W₀ in our tests."], "structure": {"cell": {"a": 6.68, "b": 8.779, "c": 9.732, "alpha": 99.14, "beta": 90.58, "gamma": 110.95}, "sites": [["N", "2i", 0.0123, 0.818, 0.8748], ["N", "2i", 0.1386, 0.9277, 0.1296], ["H", "2i", -0.1116, 0.3142, 0.4325], ["H", "2i", 0.0916, 1.0143, 0.6635], ["H", "2i", 0.0797, 0.4086, 0.0524], ["H", "2i", 0.1553, 0.428, 0.4041], ["H", "2i", 0.0573, 0.5622, 0.7009], ["H", "2i", 0.117, 0.1492, 0.4409], ["H", "2i", 0.1172, 0.8062, 0.3719], ["H", "2i", 0.1867, 0.6596, 0.896], ["H", "2i", 0.2109, 0.7224, 0.1563], ["H", "2i", 0.3112, 0.9867, 0.4719], ["H", "2i", 0.3931, 0.8692, 0.3359], ["H", "2i", 0.4162, 0.2367, 0.1808], ["H", "2i", 0.445, 0.8927, 0.7823], ["H", "2i", 0.5034, 0.7589, 0.6441], ["Ni", "1a", 0, 0, 0], ["C", "2i", -0.0041, 0.357, 0.3512], ["C", "2i", 0.0122, 0.2098, 0.2591], ["C", "2i", 0.0653, 0.7011, 0.9466], ["C", "2i", 0.0597, 0.0896, 0.3335], ["C", "2i", 0.1454, 0.7839, 0.0897], ["C", "2i", 0.2261, 0.0216, 0.2706], ["C", "2i", 0.2641, 0.9126, 0.3677], ["C", "2i", 0.437, 0.1612, 0.2547], ["O", "2i", 0.2565, 0.434, 0.8244], ["O", "2i", 0.3494, 0.2794, 0.6305], ["O", "2i", 0.3691, 0.2135, 0.8562], ["O", "2i", 0.3799, 0.5388, 0.199], ["Cl", "2i", 0.3989, 0.3473, 0.7786]], "relaxed_in": "r²SCAN+rVV10", "starting_structure": "a measured one from the Crystallography Open Database"}, "values": {"filled_shells": {"N 2p": {"electrons_per_atom": 3.6, "centre_eV": -5.47, "lower_mark_eV": -10.0, "upper_mark_eV": -2.7}, "H 1s": {"electrons_per_atom": 0.6, "centre_eV": -5.53, "lower_mark_eV": -9.1, "upper_mark_eV": -3.3}, "Ni 3d": {"electrons_per_atom": 8.5, "centre_eV": -1.03, "lower_mark_eV": -4.2, "upper_mark_eV": 0.0}, "C 2p": {"electrons_per_atom": 2.8, "centre_eV": -5.53, "lower_mark_eV": -8.7, "upper_mark_eV": -3.0}, "O 2p": {"electrons_per_atom": 4.7, "centre_eV": -3.9, "lower_mark_eV": -8.6, "upper_mark_eV": -1.5}, "Cl 3p": {"electrons_per_atom": 1.4, "centre_eV": -8.47, "lower_mark_eV": -8.7, "upper_mark_eV": -6.6}}, "shares_within_0.3_eV_of_the_valence_band_top_percent": {"Ni 3d": 85, "O 2p": 3, "N 2p": 2, "the rest": 9}, "shares_within_0.3_eV_of_the_conduction_band_bottom_percent": {"Ni 3d": 54, "N 2p": 25, "C 2p": 6, "H 1s": 2, "the rest": 12}, "shares_of_the_highest_filled_state_percent": {"Ni 3d": 86, "O 2p": 3, "N 2p": 2, "the rest": 9}, "shares_of_the_lowest_empty_state_percent": {"Ni 3d": 55, "N 2p": 25, "C 2p": 6, "H 1s": 2, "the rest": 12}}, "ground_state": {"method": "r²SCAN+rVV10", "program": "our DFT code", "energy_above_hull_meV_per_atom": 457, "magnetic_order": "none"}, "notes_on_the_results": {"notes": ["The remaining notes are on the crystal's structure and ground state.", "Its volume ends 8% smaller than in the measured structure from which it began. The calculation leaves out thermal and zero-point expansion."]}, "run_times": {"this_property": ["Our DFT code, r²SCAN+rVV10 single point with density of states (59 atoms, 36 k-points, 378-point k-mesh for the density of states): 70 s on 16 vCPUs (AMD EPYC)."]}}